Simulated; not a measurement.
{"material": "amorphous Ge₀.₉Sm₀.₁O₁.₉₅ on GaN", "family": "amorphous insulators on GaN and silicon carbide", "design": {"channel": "GaN", "host": "Ge", "guest": "Sm", "share": 0.1, "nitrogen": 0}, "what": "one periodic stack of amorphous Ge₀.₉Sm₀.₁O₁.₉₅ and GaN(0001), with two interfaces", "formula": "Ga120Sm4Ge36H18N120O87", "method": "Quenched from the melt with the learned potential PET-MAD, and partly relaxed in r²SCAN (our DFT code) with the channel's inner planes held. The barriers use this stack's line-up, HSE06 edges for the channel, and dielectric-dependent PBE0 edges for the vibrating glass. The channel is two mirrored halves, whose backs are capped with hydrogen and face each other across a gap.", "check_against_measurements": {"summary": "Barriers for holes were compared with 18 photoemission values from three groups, mostly of simple oxides on GaN. A change of insulator within one group's values was 0.63 eV off, against 1.03 eV for predicting no change, but among the metal oxides alone it was hardly better than predicting no change. Barriers for electrons failed the same check (1.6 eV off, no better than no change), and oxynitrides, the interface's own dipole and the other properties are unchecked.", "properties": {"barrier for holes": {"bar": "missed, with an error in a change of 0.63 eV, where 0.5 was allowed and predicting no change gives 1.03", "least_change_taken_as_resolved": "0.65 eV"}}, "failed": {"barrier for electrons": "an error in a change of 1.63 eV, against a bar of 0.50 and 1.60 for predicting no change"}}, "known_limit": "Against 12 measured cases on GaN and SiC, ten of this method's conduction edges were within about 0.8 eV, as often high as low. MgO's was about 3 eV too low, and that of an oxide of Al and Ti 1.5 eV too high. So a change in the barrier for electrons between insulators was no better than predicting none. Where our DFT code holds a lanthanide's 4f shell in the core, it uses pslibrary's PAW files with an added f projector. That projector was set by agreement with VASP, so a repeat in VASP isn't wholly independent.", "caveats": ["The learned potential treated Sm as Y. DFT has Sm with its 4f shell in the core, so the edges leave out any 4f levels.", "By our own rule, a cell is partly crystallised if its cations' strongest Bragg peak is over half a perfect crystal's. Glassy ones have 0.15 to 0.4 of it, and some lie between.", "The hybrid's gaps of these glasses can miss those of real films by about 2 eV either way. Silica's is 9.9 eV against a measured 8.9 (Afanas'ev and Stesmans, 2000), and MgO's barriers on GaN are 2.3 eV for holes and 0.1 for electrons, against a measured 1.2 and 2.8 (Supardan and colleagues, 2019)."], "quench_ps": 13.8, "partly_crystallised": false, "strongest_bragg_peak_of_the_cations": 0.223, "barriers_ev": {"electrons": 0.735, "holes": 2.399}, "r2scan_gap_at_one_k_point_ev": 2.183, "largest_force_left_ev_angstrom": 0.113, "structure_from_learned_potential": {"lattice_angstrom": [[9.567, 5.524, 0.0], [-9.567, 5.524, 0.0], [0.0, 0.0, 47.528]], "sites_fractional": [["Ga", 0.0072, 0.5079, 0.5882], ["Ga", 0.1639, 0.8336, 0.5891], ["Ga", 0.9964, 0.9982, 0.5886], ["Ga", 0.1633, 0.3335, 0.5915], ["Ga", 0.3344, 0.6679, 0.5888], ["Ga", 0.3292, 0.1725, 0.589], ["Ga", 0.5, 0.4952, 0.5924], ["Ga", 0.6583, 0.8326, 0.5908], ["Ga", 0.4947, 0.0078, 0.592], ["Ga", 0.6632, 0.3397, 0.5899], ["Ga", 0.8321, 0.6677, 0.5898], ["Ga", 0.8287, 0.1624, 0.5914], ["N", 0.1713, 0.6721, 0.5748], ["N", 0.3287, 0.0041, 0.577], ["N", 0.1591, 0.1669, 0.5762], ["N", 0.3306, 0.4981, 0.5774], ["N", 0.4969, 0.8403, 0.5768], ["N", 0.4974, 0.3344, 0.5749], ["N", 0.6657, 0.6687, 0.5775], ["N", 0.8276, 0.9977, 0.577], ["N", 0.6659, 0.1712, 0.5784], ["N", 0.8368, 0.5037, 0.5769], ["N", 0.997, 0.8321, 0.576], ["N", 0.9952, 0.3317, 0.5778], ["Ga", 0.1677, 0.6676, 0.5348], ["Ga", 0.3331, 0.0007, 0.5359], ["Ga", 0.1659, 0.1672, 0.5356], ["Ga", 0.3331, 0.4991, 0.5363], ["Ga", 0.4997, 0.8347, 0.5359], ["Ga", 0.4997, 0.3341, 0.5351], ["Ga", 0.6661, 0.6667, 0.5363], ["Ga", 0.8322, 0.9996, 0.5359], ["Ga", 0.6666, 0.1673, 0.5365], ["Ga", 0.8337, 0.5006, 0.5357], ["Ga", 0.9995, 0.8328, 0.5353], ["Ga", 0.9996, 0.3324, 0.5363], ["N", 0.0, 0.5, 0.5222], ["N", 0.1667, 0.8333, 0.5222], ["N", 0.0, 0.0, 0.5222], ["N", 0.1667, 0.3333, 0.5222], ["N", 0.3333, 0.6667, 0.5222], ["N", 0.3333, 0.1667, 0.5222], ["N", 0.5, 0.5, 0.5222], ["N", 0.6667, 0.8333, 0.5222], ["N", 0.5, 0.0, 0.5222], ["N", 0.6667, 0.3333, 0.5222], ["N", 0.8333, 0.6667, 0.5222], ["N", 0.8333, 0.1667, 0.5222], ["Ga", 0.0, 0.5, 0.481], ["Ga", 0.1667, 0.8333, 0.481], ["Ga", 0.0, 0.0, 0.481], ["Ga", 0.1667, 0.3333, 0.481], ["Ga", 0.3333, 0.6667, 0.481], ["Ga", 0.3333, 0.1667, 0.481], ["Ga", 0.5, 0.5, 0.481], ["Ga", 0.6667, 0.8333, 0.481], ["Ga", 0.5, 0.0, 0.481], ["Ga", 0.6667, 0.3333, 0.481], ["Ga", 0.8333, 0.6667, 0.481], ["Ga", 0.8333, 0.1667, 0.481], ["N", 0.1667, 0.6667, 0.4676], ["N", 0.3333, 1.0, 0.4676], ["N", 0.1667, 0.1667, 0.4676], ["N", 0.3333, 0.5, 0.4676], ["N", 0.5, 0.8333, 0.4676], ["N", 0.5, 0.3333, 0.4676], ["N", 0.6667, 0.6667, 0.4676], ["N", 0.8333, 1.0, 0.4676], ["N", 0.6667, 0.1667, 0.4676], ["N", 0.8333, 0.5, 0.4676], ["N", 0.0, 0.8333, 0.4676], ["N", 1.0, 0.3333, 0.4676], ["Ga", 0.1667, 0.6667, 0.4264], ["Ga", 0.3333, 1.0, 0.4264], ["Ga", 0.1667, 0.1667, 0.4264], ["Ga", 0.3333, 0.5, 0.4264], ["Ga", 0.5, 0.8333, 0.4264], ["Ga", 0.5, 0.3333, 0.4264], ["Ga", 0.6667, 0.6667, 0.4264], ["Ga", 0.8333, 1.0, 0.4264], ["Ga", 0.6667, 0.1667, 0.4264], ["Ga", 0.8333, 0.5, 0.4264], ["Ga", 0.0, 0.8333, 0.4264], ["Ga", 1.0, 0.3333, 0.4264], ["N", 0.0, 0.5, 0.4129], ["N", 0.1667, 0.8333, 0.4129], ["N", 0.0, 0.0, 0.4129], ["N", 0.1667, 0.3333, 0.4129], ["N", 0.3333, 0.6667, 0.4129], ["N", 0.3333, 0.1667, 0.4129], ["N", 0.5, 0.5, 0.4129], ["N", 0.6667, 0.8333, 0.4129], ["N", 0.5, 0.0, 0.4129], ["N", 0.6667, 0.3333, 0.4129], ["N", 0.8333, 0.6667, 0.4129], ["N", 0.8333, 0.1667, 0.4129], ["Ga", 0.0, 0.5, 0.3718], ["Ga", 0.1667, 0.8333, 0.3718], ["Ga", 0.0, 0.0, 0.3718], ["Ga", 0.1667, 0.3333, 0.3718], ["Ga", 0.3333, 0.6667, 0.3718], ["Ga", 0.3333, 0.1667, 0.3718], ["Ga", 0.5, 0.5, 0.3718], ["Ga", 0.6667, 0.8333, 0.3718], ["Ga", 0.5, 0.0, 0.3718], ["Ga", 0.6667, 0.3333, 0.3718], ["Ga", 0.8333, 0.6667, 0.3718], ["Ga", 0.8333, 0.1667, 0.3718], ["N", 0.1667, 0.6667, 0.3583], ["N", 0.3333, 1.0, 0.3583], ["N", 0.1667, 0.1667, 0.3583], ["N", 0.3333, 0.5, 0.3583], ["N", 0.5, 0.8333, 0.3583], ["N", 0.5, 0.3333, 0.3583], ["N", 0.6667, 0.6667, 0.3583], ["N", 0.8333, 1.0, 0.3583], ["N", 0.6667, 0.1667, 0.3583], ["N", 0.8333, 0.5, 0.3583], ["N", 0.0, 0.8333, 0.3583], ["N", 1.0, 0.3333, 0.3583], ["H", 0.3333, 1.0, 0.3368], ["H", 0.1667, 0.1667, 0.3368], ["H", 0.3333, 0.5, 0.3368], ["H", 0.5, 0.8333, 0.3368], ["H", 0.6667, 0.6667, 0.3368], ["H", 0.6667, 0.1667, 0.3368], ["H", 0.8333, 0.5, 0.3368], ["H", 0.0, 0.8333, 0.3368], ["H", 1.0, 0.3333, 0.3368], ["Ga", 0.0062, 0.499, 0.0023], ["Ga", 0.1706, 0.8333, 0.0002], ["Ga", 0.9998, 0.9988, 0.9995], ["Ga", 0.1672, 0.3341, 0.0009], ["Ga", 0.3347, 0.6682, 0.0002], ["Ga", 0.3368, 0.1644, 0.0015], ["Ga", 0.5033, 0.5015, 0.9995], ["Ga", 0.6659, 0.8298, 0.0011], ["Ga", 0.5026, 0.0017, 0.9987], ["Ga", 0.6676, 0.333, 0.0], ["Ga", 0.8334, 0.6626, 0.9979], ["Ga", 0.8358, 0.1653, 0.9989], ["N", 0.1713, 0.6688, 0.0148], ["N", 0.3369, 0.9985, 0.0141], ["N", 0.1667, 0.1651, 0.0136], ["N", 0.3348, 0.5018, 0.0129], ["N", 0.5008, 0.8351, 0.0135], ["N", 0.5004, 0.3345, 0.0136], ["N", 0.6704, 0.6651, 0.0139], ["N", 0.8339, 0.9959, 0.0136], ["N", 0.6673, 0.1658, 0.0128], ["N", 0.8374, 0.4992, 0.0132], ["N", 0.0004, 0.8313, 0.0118], ["N", 0.0007, 0.3289, 0.0147], ["Ga", 0.1679, 0.6674, 0.0551], ["Ga", 0.3342, 0.9995, 0.0547], ["Ga", 0.1663, 0.1661, 0.0545], ["Ga", 0.3337, 0.5005, 0.0543], ["Ga", 0.5001, 0.8341, 0.0544], ["Ga", 0.5001, 0.3339, 0.0545], ["Ga", 0.6676, 0.6665, 0.0544], ["Ga", 0.8337, 0.9997, 0.0543], ["Ga", 0.6667, 0.1662, 0.0539], ["Ga", 0.8337, 0.5003, 0.0543], ["Ga", 0.9997, 0.8328, 0.0537], ["Ga", 0.9998, 0.3319, 0.055], ["N", 0.0, 0.5, 0.0681], ["N", 0.1667, 0.8333, 0.0681], ["N", 0.0, 0.0, 0.0681], ["N", 0.1667, 0.3333, 0.0681], ["N", 0.3333, 0.6667, 0.0681], ["N", 0.3333, 0.1667, 0.0681], ["N", 0.5, 0.5, 0.0681], ["N", 0.6667, 0.8333, 0.0681], ["N", 0.5, 0.0, 0.0681], ["N", 0.6667, 0.3333, 0.0681], ["N", 0.8333, 0.6667, 0.0681], ["N", 0.8333, 0.1667, 0.0681], ["Ga", 0.0, 0.5, 0.1093], ["Ga", 0.1667, 0.8333, 0.1093], ["Ga", 0.0, 0.0, 0.1093], ["Ga", 0.1667, 0.3333, 0.1093], ["Ga", 0.3333, 0.6667, 0.1093], ["Ga", 0.3333, 0.1667, 0.1093], ["Ga", 0.5, 0.5, 0.1093], ["Ga", 0.6667, 0.8333, 0.1093], ["Ga", 0.5, 0.0, 0.1093], ["Ga", 0.6667, 0.3333, 0.1093], ["Ga", 0.8333, 0.6667, 0.1093], ["Ga", 0.8333, 0.1667, 0.1093], ["N", 0.1667, 0.6667, 0.1228], ["N", 0.3333, 1.0, 0.1228], ["N", 0.1667, 0.1667, 0.1228], ["N", 0.3333, 0.5, 0.1228], ["N", 0.5, 0.8333, 0.1228], ["N", 0.5, 0.3333, 0.1228], ["N", 0.6667, 0.6667, 0.1228], ["N", 0.8333, 1.0, 0.1228], ["N", 0.6667, 0.1667, 0.1228], ["N", 0.8333, 0.5, 0.1228], ["N", 0.0, 0.8333, 0.1228], ["N", 1.0, 0.3333, 0.1228], ["Ga", 0.1667, 0.6667, 0.1639], ["Ga", 0.3333, 1.0, 0.1639], ["Ga", 0.1667, 0.1667, 0.1639], ["Ga", 0.3333, 0.5, 0.1639], ["Ga", 0.5, 0.8333, 0.1639], ["Ga", 0.5, 0.3333, 0.1639], ["Ga", 0.6667, 0.6667, 0.1639], ["Ga", 0.8333, 1.0, 0.1639], ["Ga", 0.6667, 0.1667, 0.1639], ["Ga", 0.8333, 0.5, 0.1639], ["Ga", 0.0, 0.8333, 0.1639], ["Ga", 1.0, 0.3333, 0.1639], ["N", 0.0, 0.5, 0.1774], ["N", 0.1667, 0.8333, 0.1774], ["N", 0.0, 0.0, 0.1774], ["N", 0.1667, 0.3333, 0.1774], ["N", 0.3333, 0.6667, 0.1774], ["N", 0.3333, 0.1667, 0.1774], ["N", 0.5, 0.5, 0.1774], ["N", 0.6667, 0.8333, 0.1774], ["N", 0.5, 0.0, 0.1774], ["N", 0.6667, 0.3333, 0.1774], ["N", 0.8333, 0.6667, 0.1774], ["N", 0.8333, 0.1667, 0.1774], ["Ga", 0.0, 0.5, 0.2186], ["Ga", 0.1667, 0.8333, 0.2186], ["Ga", 0.0, 0.0, 0.2186], ["Ga", 0.1667, 0.3333, 0.2186], ["Ga", 0.3333, 0.6667, 0.2186], ["Ga", 0.3333, 0.1667, 0.2186], ["Ga", 0.5, 0.5, 0.2186], ["Ga", 0.6667, 0.8333, 0.2186], ["Ga", 0.5, 0.0, 0.2186], ["Ga", 0.6667, 0.3333, 0.2186], ["Ga", 0.8333, 0.6667, 0.2186], ["Ga", 0.8333, 0.1667, 0.2186], ["N", 0.1667, 0.6667, 0.232], ["N", 0.3333, 1.0, 0.232], ["N", 0.1667, 0.1667, 0.232], ["N", 0.3333, 0.5, 0.232], ["N", 0.5, 0.8333, 0.232], ["N", 0.5, 0.3333, 0.232], ["N", 0.6667, 0.6667, 0.232], ["N", 0.8333, 1.0, 0.232], ["N", 0.6667, 0.1667, 0.232], ["N", 0.8333, 0.5, 0.232], ["N", 0.0, 0.8333, 0.232], ["N", 1.0, 0.3333, 0.232], ["H", 0.3333, 1.0, 0.2535], ["H", 0.1667, 0.1667, 0.2535], ["H", 0.3333, 0.5, 0.2535], ["H", 0.5, 0.8333, 0.2535], ["H", 0.6667, 0.6667, 0.2535], ["H", 0.6667, 0.1667, 0.2535], ["H", 0.8333, 0.5, 0.2535], ["H", 0.0, 0.8333, 0.2535], ["H", 1.0, 0.3333, 0.2535], ["Sm", 0.8047, 0.9909, 0.9344], ["O", 0.0713, 0.2522, 0.7401], ["O", 0.2802, 0.8998, 0.7727], ["O", 0.0744, 0.0232, 0.865], ["O", 0.3699, 0.6972, 0.9594], ["O", 0.1183, 0.607, 0.7864], ["Sm", 0.7101, 0.5693, 0.8256], ["Ge", 0.7428, 0.5096, 0.6512], ["O", 0.2049, 0.3149, 0.9623], ["Ge", 0.9428, 0.0583, 0.8565], ["Ge", 0.2498, 0.2723, 0.6497], ["O", 0.3443, 0.8484, 0.6666], ["O", 0.8237, 0.9532, 0.8828], ["O", 0.0172, 0.8355, 0.6788], ["O", 0.8715, 0.448, 0.9248], ["O", 0.3701, 0.3922, 0.6735], ["O", 0.3624, 0.3309, 0.7393], ["Ge", 0.5137, 0.3428, 0.7544], ["Ge", 0.0354, 0.4842, 0.9335], ["O", 0.2165, 0.2195, 0.9151], ["Ge", 0.3074, 0.8078, 0.9437], ["O", 0.886, 0.7076, 0.7378], ["Ge", 0.6485, 0.328, 0.8879], ["Ge", 0.8321, 0.9141, 0.7932], ["Ge", 0.4114, 0.0356, 0.6613], ["O", 0.5005, 0.5747, 0.6259], ["O", 0.5144, 0.5271, 0.9613], ["Sm", 0.9666, 0.3598, 0.6562], ["O", 0.6617, 0.5721, 0.6744], ["O", 0.6785, 0.0516, 0.9123], ["O", 0.109, 0.6028, 0.6757], ["Ge", 0.2643, 0.0244, 0.7923], ["O", 0.302, 0.6382, 0.8699], ["O", 0.1336, 0.165, 0.6768], ["O", 0.8446, 0.1515, 0.9621], ["Ge", 0.7691, 0.0169, 0.6572], ["O", 0.3446, 0.2512, 0.6235], ["Ge", 0.6712, 0.7857, 0.8778], ["O", 0.1465, 0.8168, 0.6275], ["O", 0.2333, 0.3812, 0.7852], ["O", 0.6374, 0.8732, 0.6283], ["O", 0.7564, 0.7439, 0.8003], ["O", 0.8341, 0.1545, 0.6311], ["O", 0.9897, 0.2304, 0.8638], ["O", 0.6246, 0.7626, 0.9134], ["O", 0.96, 0.4934, 0.7275], ["O", 0.2695, 0.6386, 0.727], ["Ge", 0.2371, 0.3832, 0.9259], ["Ge", 0.4149, 0.7096, 0.8414], ["Ge", 0.2821, 0.7564, 0.7883], ["O", 0.0192, 0.5059, 0.874], ["O", 0.0944, 0.3808, 0.6945], ["O", 0.8787, 0.1498, 0.6843], ["Ge", 0.487, 0.8146, 0.6535], ["O", 0.1287, 0.7939, 0.8734], ["Ge", 0.4443, 0.7618, 0.7367], ["O", 0.4238, 0.1445, 0.8084], ["O", 0.0163, 0.022, 0.7146], ["O", 0.8081, 0.8837, 0.6694], ["O", 0.317, 0.2974, 0.8343], ["O", 0.523, 0.1888, 0.9078], ["O", 0.4674, 0.6791, 0.6754], ["O", 0.146, 0.3286, 0.6312], ["O", 0.8263, 0.6416, 0.9591], ["Ge", 0.5317, 0.0483, 0.9226], ["O", 0.6637, 0.4389, 0.7348], ["O", 0.3384, 0.7079, 0.6277], ["Ge", 0.2058, 0.256, 0.759], ["O", 0.165, 0.6535, 0.919], ["O", 0.5814, 0.7398, 0.7286], ["O", 0.6515, 0.8182, 0.9625], ["O", 0.0162, 0.0156, 0.9587], ["Ge", 0.4234, 0.0511, 0.7236], ["O", 0.9407, 0.3686, 0.8204], ["Ge", 0.415, 0.2147, 0.8412], ["O", 0.4942, 0.0656, 0.6289], ["Ge", 0.1158, 0.5391, 0.7097], ["O", 0.5767, 0.8322, 0.8543], ["O", 0.1785, 0.1014, 0.7754], ["O", 0.0788, 0.3708, 0.9165], ["Sm", 0.8019, 0.8287, 0.7221], ["O", 0.339, 0.0715, 0.8634], ["O", 0.8928, 0.0322, 0.8208], ["Ge", 0.1852, 0.1458, 0.9493], ["O", 0.3774, 0.8914, 0.9114], ["O", 0.5736, 0.3487, 0.8548], ["O", 0.8468, 0.6829, 0.6315], ["O", 0.8212, 0.4282, 0.6657], ["O", 0.6515, 0.3367, 0.9621], ["O", 0.8387, 0.9671, 0.7602], ["Ge", 0.7468, 0.483, 0.9414], ["O", 0.8276, 0.4823, 0.7796], ["Ge", 0.9276, 0.3461, 0.8572], ["Ge", 0.8448, 0.5398, 0.7441], ["O", 0.6424, 0.4198, 0.6224], ["O", 0.5017, 0.1329, 0.6913], ["O", 0.4775, 0.1676, 0.7528], ["O", 0.0813, 0.5, 0.968], ["O", 0.4162, 0.7394, 0.7735], ["O", 0.6698, 0.4719, 0.9077], ["O", 0.2423, 0.9866, 0.7196], ["O", 0.6077, 0.969, 0.6726], ["Ge", 0.9266, 0.8479, 0.6499], ["O", 0.0565, 0.5356, 0.6256], ["O", 0.445, 0.5856, 0.8236], ["O", 0.7065, 0.6685, 0.8626], ["O", 0.1435, 0.9181, 0.8183], ["O", 0.3187, 0.1315, 0.9633], ["O", 0.9949, 0.9875, 0.6272], ["Ge", 0.1447, 0.0045, 0.6923], ["O", 0.264, 0.0556, 0.6627], ["O", 0.9153, 0.6052, 0.83], ["O", 0.379, 0.5408, 0.9175], ["O", 0.76, 0.2812, 0.8709], ["O", 0.5179, 0.4217, 0.7894], ["O", 0.3371, 0.7913, 0.8236], ["Ge", 0.9606, 0.5232, 0.8051], ["Ge", 0.0312, 0.1921, 0.7047], ["Ge", 0.5135, 0.6631, 0.9428], ["O", 0.4741, 0.9831, 0.9588], ["Ge", 0.1831, 0.6995, 0.6446], ["O", 0.1769, 0.8123, 0.9622], ["Ge", 0.167, 0.6639, 0.8813], ["Ge", 0.1675, 0.9427, 0.8547], ["O", 0.4773, 0.9303, 0.7286], ["Ge", 0.3715, 0.4226, 0.8074], ["Ge", 0.5016, 0.5528, 0.6619]]}, "structure_after_r2scan": {"lattice_angstrom": [[9.567, 5.524, 0.0], [-9.567, 5.524, 0.0], [0.0, 0.0, 47.528]], "sites_fractional": [["Ga", 0.0074, 0.5081, 0.5883], ["Ga", 0.1647, 0.834, 0.5893], ["Ga", 0.9984, 0.9989, 0.5885], ["Ga", 0.1641, 0.3335, 0.5915], ["Ga", 0.3347, 0.6686, 0.5887], ["Ga", 0.3302, 0.173, 0.5892], ["Ga", 0.4993, 0.4973, 0.5915], ["Ga", 0.659, 0.8327, 0.5906], ["Ga", 0.4958, 0.0082, 0.5918], ["Ga", 0.6642, 0.3399, 0.5901], ["Ga", 0.8328, 0.6677, 0.5897], ["Ga", 0.8291, 0.1615, 0.5913], ["N", 0.1716, 0.6725, 0.5749], ["N", 0.3295, 0.0044, 0.5772], ["N", 0.1609, 0.168, 0.5761], ["N", 0.3307, 0.4992, 0.5772], ["N", 0.4977, 0.8406, 0.5768], ["N", 0.4991, 0.3359, 0.5753], ["N", 0.6666, 0.6691, 0.5774], ["N", 0.8289, 0.9975, 0.5771], ["N", 0.6668, 0.1714, 0.5783], ["N", 0.8369, 0.5038, 0.5769], ["N", 0.998, 0.832, 0.5761], ["N", 0.9959, 0.3319, 0.578], ["Ga", 0.1678, 0.6678, 0.5348], ["Ga", 0.3331, 0.0007, 0.536], ["Ga", 0.1662, 0.1674, 0.5355], ["Ga", 0.3329, 0.4993, 0.5361], ["Ga", 0.4998, 0.8348, 0.5358], ["Ga", 0.4999, 0.3342, 0.5352], ["Ga", 0.6665, 0.667, 0.5361], ["Ga", 0.8325, 0.9996, 0.5359], ["Ga", 0.6667, 0.1674, 0.5365], ["Ga", 0.8337, 0.5006, 0.5357], ["Ga", 0.9997, 0.8328, 0.5353], ["Ga", 0.9997, 0.3325, 0.5363], ["N", 0.0, 0.5, 0.5222], ["N", 0.1667, 0.8333, 0.5222], ["N", 0.0, 0.0, 0.5222], ["N", 0.1667, 0.3333, 0.5222], ["N", 0.3333, 0.6667, 0.5222], ["N", 0.3333, 0.1667, 0.5222], ["N", 0.5, 0.5, 0.5222], ["N", 0.6667, 0.8333, 0.5222], ["N", 0.5, 0.0, 0.5222], ["N", 0.6667, 0.3333, 0.5222], ["N", 0.8333, 0.6667, 0.5222], ["N", 0.8333, 0.1667, 0.5222], ["Ga", 0.0, 0.5, 0.481], ["Ga", 0.1667, 0.8333, 0.481], ["Ga", 0.0, 0.0, 0.481], ["Ga", 0.1667, 0.3333, 0.481], ["Ga", 0.3333, 0.6667, 0.481], ["Ga", 0.3333, 0.1667, 0.481], ["Ga", 0.5, 0.5, 0.481], ["Ga", 0.6667, 0.8333, 0.481], ["Ga", 0.5, 0.0, 0.481], ["Ga", 0.6667, 0.3333, 0.481], ["Ga", 0.8333, 0.6667, 0.481], ["Ga", 0.8333, 0.1667, 0.481], ["N", 0.1667, 0.6667, 0.4676], ["N", 0.3333, 1.0, 0.4676], ["N", 0.1667, 0.1667, 0.4676], ["N", 0.3333, 0.5, 0.4676], ["N", 0.5, 0.8333, 0.4676], ["N", 0.5, 0.3333, 0.4676], ["N", 0.6667, 0.6667, 0.4676], ["N", 0.8333, 1.0, 0.4676], ["N", 0.6667, 0.1667, 0.4676], ["N", 0.8333, 0.5, 0.4676], ["N", 0.0, 0.8333, 0.4676], ["N", 1.0, 0.3333, 0.4676], ["Ga", 0.1667, 0.6667, 0.4264], ["Ga", 0.3333, 1.0, 0.4264], ["Ga", 0.1667, 0.1667, 0.4264], ["Ga", 0.3333, 0.5, 0.4264], ["Ga", 0.5, 0.8333, 0.4264], ["Ga", 0.5, 0.3333, 0.4264], ["Ga", 0.6667, 0.6667, 0.4264], ["Ga", 0.8333, 1.0, 0.4264], ["Ga", 0.6667, 0.1667, 0.4264], ["Ga", 0.8333, 0.5, 0.4264], ["Ga", 0.0, 0.8333, 0.4264], ["Ga", 1.0, 0.3333, 0.4264], ["N", 0.0, 0.5, 0.4129], ["N", 0.1667, 0.8333, 0.4129], ["N", 0.0, 0.0, 0.4129], ["N", 0.1667, 0.3333, 0.4129], ["N", 0.3333, 0.6667, 0.4129], ["N", 0.3333, 0.1667, 0.4129], ["N", 0.5, 0.5, 0.4129], ["N", 0.6667, 0.8333, 0.4129], ["N", 0.5, 0.0, 0.4129], ["N", 0.6667, 0.3333, 0.4129], ["N", 0.8333, 0.6667, 0.4129], ["N", 0.8333, 0.1667, 0.4129], ["Ga", 0.0, 0.5, 0.3718], ["Ga", 0.1667, 0.8333, 0.3718], ["Ga", 0.0, 0.0, 0.3718], ["Ga", 0.1667, 0.3333, 0.3718], ["Ga", 0.3333, 0.6667, 0.3718], ["Ga", 0.3333, 0.1667, 0.3718], ["Ga", 0.5, 0.5, 0.3718], ["Ga", 0.6667, 0.8333, 0.3718], ["Ga", 0.5, 0.0, 0.3718], ["Ga", 0.6667, 0.3333, 0.3718], ["Ga", 0.8333, 0.6667, 0.3718], ["Ga", 0.8333, 0.1667, 0.3718], ["N", 0.1667, 0.6667, 0.3583], ["N", 0.3333, 1.0, 0.3583], ["N", 0.1667, 0.1667, 0.3583], ["N", 0.3333, 0.5, 0.3583], ["N", 0.5, 0.8333, 0.3583], ["N", 0.5, 0.3333, 0.3583], ["N", 0.6667, 0.6667, 0.3583], ["N", 0.8333, 1.0, 0.3583], ["N", 0.6667, 0.1667, 0.3583], ["N", 0.8333, 0.5, 0.3583], ["N", 0.0, 0.8333, 0.3583], ["N", 1.0, 0.3333, 0.3583], ["H", 0.3333, 1.0, 0.3368], ["H", 0.1667, 0.1667, 0.3368], ["H", 0.3333, 0.5, 0.3368], ["H", 0.5, 0.8333, 0.3368], ["H", 0.6667, 0.6667, 0.3368], ["H", 0.6667, 0.1667, 0.3368], ["H", 0.8333, 0.5, 0.3368], ["H", 0.0, 0.8333, 0.3368], ["H", 1.0, 0.3333, 0.3368], ["Ga", 0.0061, 0.4976, 0.0025], ["Ga", 0.1696, 0.8318, 0.0003], ["Ga", 0.0008, 0.9984, 1.0], ["Ga", 0.1676, 0.3337, 0.0009], ["Ga", 0.3342, 0.6668, 0.0005], ["Ga", 0.3372, 0.1636, 0.0018], ["Ga", 0.503, 0.5002, 0.9997], ["Ga", 0.6654, 0.8288, 0.0013], ["Ga", 0.5012, 1.0, 0.9987], ["Ga", 0.6661, 0.3313, 0.0004], ["Ga", 0.8327, 0.6606, 0.9979], ["Ga", 0.8356, 0.1651, 0.999], ["N", 0.171, 0.6677, 0.0148], ["N", 0.3361, 0.9971, 0.0142], ["N", 0.1675, 0.1649, 0.0136], ["N", 0.335, 0.5011, 0.0131], ["N", 0.5003, 0.834, 0.0135], ["N", 0.5, 0.3337, 0.0139], ["N", 0.6706, 0.6642, 0.0138], ["N", 0.834, 0.9955, 0.0134], ["N", 0.6666, 0.1642, 0.0127], ["N", 0.8371, 0.4976, 0.0131], ["N", 0.9997, 0.8298, 0.0119], ["N", 0.0011, 0.3281, 0.0148], ["Ga", 0.1679, 0.6673, 0.0552], ["Ga", 0.3341, 0.9993, 0.0548], ["Ga", 0.1664, 0.1663, 0.0547], ["Ga", 0.3337, 0.5005, 0.0544], ["Ga", 0.4999, 0.8341, 0.0545], ["Ga", 0.5, 0.3339, 0.0547], ["Ga", 0.6677, 0.6664, 0.0545], ["Ga", 0.8336, 0.9997, 0.0543], ["Ga", 0.6664, 0.1659, 0.054], ["Ga", 0.8337, 0.5001, 0.0543], ["Ga", 0.9994, 0.8324, 0.0538], ["Ga", 0.9998, 0.3319, 0.0551], ["N", 0.0, 0.5, 0.0681], ["N", 0.1667, 0.8333, 0.0681], ["N", 0.0, 0.0, 0.0681], ["N", 0.1667, 0.3333, 0.0681], ["N", 0.3333, 0.6667, 0.0681], ["N", 0.3333, 0.1667, 0.0681], ["N", 0.5, 0.5, 0.0681], ["N", 0.6667, 0.8333, 0.0681], ["N", 0.5, 0.0, 0.0681], ["N", 0.6667, 0.3333, 0.0681], ["N", 0.8333, 0.6667, 0.0681], ["N", 0.8333, 0.1667, 0.0681], ["Ga", 0.0, 0.5, 0.1093], ["Ga", 0.1667, 0.8333, 0.1093], ["Ga", 0.0, 0.0, 0.1093], ["Ga", 0.1667, 0.3333, 0.1093], ["Ga", 0.3333, 0.6667, 0.1093], ["Ga", 0.3333, 0.1667, 0.1093], ["Ga", 0.5, 0.5, 0.1093], ["Ga", 0.6667, 0.8333, 0.1093], ["Ga", 0.5, 0.0, 0.1093], ["Ga", 0.6667, 0.3333, 0.1093], ["Ga", 0.8333, 0.6667, 0.1093], ["Ga", 0.8333, 0.1667, 0.1093], ["N", 0.1667, 0.6667, 0.1228], ["N", 0.3333, 1.0, 0.1228], ["N", 0.1667, 0.1667, 0.1228], ["N", 0.3333, 0.5, 0.1228], ["N", 0.5, 0.8333, 0.1228], ["N", 0.5, 0.3333, 0.1228], ["N", 0.6667, 0.6667, 0.1228], ["N", 0.8333, 1.0, 0.1228], ["N", 0.6667, 0.1667, 0.1228], ["N", 0.8333, 0.5, 0.1228], ["N", 0.0, 0.8333, 0.1228], ["N", 1.0, 0.3333, 0.1228], ["Ga", 0.1667, 0.6667, 0.1639], ["Ga", 0.3333, 1.0, 0.1639], ["Ga", 0.1667, 0.1667, 0.1639], ["Ga", 0.3333, 0.5, 0.1639], ["Ga", 0.5, 0.8333, 0.1639], ["Ga", 0.5, 0.3333, 0.1639], ["Ga", 0.6667, 0.6667, 0.1639], ["Ga", 0.8333, 1.0, 0.1639], ["Ga", 0.6667, 0.1667, 0.1639], ["Ga", 0.8333, 0.5, 0.1639], ["Ga", 0.0, 0.8333, 0.1639], ["Ga", 1.0, 0.3333, 0.1639], ["N", 0.0, 0.5, 0.1774], ["N", 0.1667, 0.8333, 0.1774], ["N", 0.0, 0.0, 0.1774], ["N", 0.1667, 0.3333, 0.1774], ["N", 0.3333, 0.6667, 0.1774], ["N", 0.3333, 0.1667, 0.1774], ["N", 0.5, 0.5, 0.1774], ["N", 0.6667, 0.8333, 0.1774], ["N", 0.5, 0.0, 0.1774], ["N", 0.6667, 0.3333, 0.1774], ["N", 0.8333, 0.6667, 0.1774], ["N", 0.8333, 0.1667, 0.1774], ["Ga", 0.0, 0.5, 0.2186], ["Ga", 0.1667, 0.8333, 0.2186], ["Ga", 0.0, 0.0, 0.2186], ["Ga", 0.1667, 0.3333, 0.2186], ["Ga", 0.3333, 0.6667, 0.2186], ["Ga", 0.3333, 0.1667, 0.2186], ["Ga", 0.5, 0.5, 0.2186], ["Ga", 0.6667, 0.8333, 0.2186], ["Ga", 0.5, 0.0, 0.2186], ["Ga", 0.6667, 0.3333, 0.2186], ["Ga", 0.8333, 0.6667, 0.2186], ["Ga", 0.8333, 0.1667, 0.2186], ["N", 0.1667, 0.6667, 0.232], ["N", 0.3333, 1.0, 0.232], ["N", 0.1667, 0.1667, 0.232], ["N", 0.3333, 0.5, 0.232], ["N", 0.5, 0.8333, 0.232], ["N", 0.5, 0.3333, 0.232], ["N", 0.6667, 0.6667, 0.232], ["N", 0.8333, 1.0, 0.232], ["N", 0.6667, 0.1667, 0.232], ["N", 0.8333, 0.5, 0.232], ["N", 0.0, 0.8333, 0.232], ["N", 1.0, 0.3333, 0.232], ["H", 0.3333, 1.0, 0.2535], ["H", 0.1667, 0.1667, 0.2535], ["H", 0.3333, 0.5, 0.2535], ["H", 0.5, 0.8333, 0.2535], ["H", 0.6667, 0.6667, 0.2535], ["H", 0.6667, 0.1667, 0.2535], ["H", 0.8333, 0.5, 0.2535], ["H", 0.0, 0.8333, 0.2535], ["H", 1.0, 0.3333, 0.2535], ["Sm", 0.8104, 0.9909, 0.9339], ["O", 0.0684, 0.2453, 0.7403], ["O", 0.2747, 0.8923, 0.7729], ["O", 0.067, 0.0157, 0.8648], ["O", 0.367, 0.6918, 0.9594], ["O", 0.1219, 0.5978, 0.7866], ["Sm", 0.7094, 0.5585, 0.8246], ["Ge", 0.7465, 0.5108, 0.652], ["O", 0.2062, 0.3137, 0.9623], ["Ge", 0.9362, 0.0514, 0.8557], ["Ge", 0.2515, 0.2692, 0.6496], ["O", 0.3459, 0.8461, 0.6666], ["O", 0.8141, 0.9445, 0.8812], ["O", 0.0189, 0.8325, 0.6791], ["O", 0.8616, 0.4285, 0.927], ["O", 0.373, 0.3877, 0.6737], ["O", 0.3591, 0.3195, 0.7395], ["Ge", 0.513, 0.3367, 0.7545], ["Ge", 0.0293, 0.4735, 0.934], ["O", 0.2164, 0.2167, 0.9152], ["Ge", 0.3002, 0.7978, 0.9436], ["O", 0.8966, 0.703, 0.739], ["Ge", 0.6419, 0.3175, 0.8881], ["Ge", 0.8325, 0.9126, 0.7921], ["Ge", 0.414, 0.0334, 0.6613], ["O", 0.5032, 0.5682, 0.626], ["O", 0.5136, 0.5246, 0.9615], ["Sm", 0.9635, 0.3561, 0.6569], ["O", 0.6639, 0.5743, 0.6747], ["O", 0.673, 0.0476, 0.9124], ["O", 0.1164, 0.6025, 0.6764], ["Ge", 0.255, 0.0138, 0.7925], ["O", 0.2744, 0.6124, 0.8674], ["O", 0.1356, 0.1618, 0.6769], ["O", 0.8482, 0.1567, 0.962], ["Ge", 0.7704, 0.0105, 0.6569], ["O", 0.346, 0.2425, 0.6244], ["Ge", 0.6637, 0.7747, 0.8779], ["O", 0.1472, 0.8166, 0.628], ["O", 0.2288, 0.3709, 0.7852], ["O", 0.6374, 0.8682, 0.6284], ["O", 0.7579, 0.7441, 0.8005], ["O", 0.8336, 0.1488, 0.6311], ["O", 0.9823, 0.2214, 0.8648], ["O", 0.6269, 0.7547, 0.9139], ["O", 0.9596, 0.4827, 0.728], ["O", 0.2664, 0.6381, 0.7285], ["Ge", 0.2368, 0.3808, 0.9259], ["Ge", 0.4021, 0.6971, 0.8418], ["Ge", 0.2825, 0.7518, 0.7883], ["O", 0.998, 0.4941, 0.8764], ["O", 0.0972, 0.377, 0.6954], ["O", 0.8776, 0.1401, 0.6851], ["Ge", 0.4873, 0.811, 0.6533], ["O", 0.1196, 0.7861, 0.8744], ["Ge", 0.4443, 0.7572, 0.7369], ["O", 0.4139, 0.1363, 0.8085], ["O", 0.0222, 0.0187, 0.7153], ["O", 0.8136, 0.88, 0.6681], ["O", 0.3129, 0.2922, 0.8349], ["O", 0.5149, 0.181, 0.9083], ["O", 0.465, 0.674, 0.6752], ["O", 0.1507, 0.3289, 0.6312], ["O", 0.8245, 0.6354, 0.959], ["Ge", 0.5249, 0.0405, 0.923], ["O", 0.6649, 0.4432, 0.7361], ["O", 0.3371, 0.703, 0.6278], ["Ge", 0.2019, 0.2464, 0.759], ["O", 0.1571, 0.6447, 0.9191], ["O", 0.5749, 0.7253, 0.7289], ["O", 0.6488, 0.8163, 0.9627], ["O", 0.0207, 0.0151, 0.9594], ["Ge", 0.429, 0.0489, 0.7234], ["O", 0.943, 0.3634, 0.8215], ["Ge", 0.4066, 0.2051, 0.8416], ["O", 0.4977, 0.0606, 0.6291], ["Ge", 0.117, 0.5351, 0.7102], ["O", 0.5577, 0.8166, 0.8572], ["O", 0.1693, 0.0904, 0.7756], ["O", 0.0766, 0.3642, 0.9166], ["Sm", 0.8, 0.814, 0.7203], ["O", 0.3297, 0.0607, 0.8635], ["O", 0.8889, 0.0307, 0.8199], ["Ge", 0.1888, 0.1455, 0.9495], ["O", 0.3726, 0.8824, 0.9115], ["O", 0.5654, 0.337, 0.8553], ["O", 0.8483, 0.681, 0.6312], ["O", 0.8284, 0.4407, 0.6695], ["O", 0.6418, 0.3318, 0.9626], ["O", 0.8341, 0.9605, 0.7589], ["Ge", 0.7416, 0.4754, 0.9417], ["O", 0.8292, 0.4726, 0.7801], ["Ge", 0.9202, 0.3371, 0.8581], ["Ge", 0.8481, 0.5329, 0.7447], ["O", 0.6485, 0.4074, 0.6244], ["O", 0.5071, 0.1307, 0.6911], ["O", 0.486, 0.1654, 0.7526], ["O", 0.0817, 0.4981, 0.9682], ["O", 0.4196, 0.7391, 0.7739], ["O", 0.6699, 0.4652, 0.9074], ["O", 0.2478, 0.9841, 0.72], ["O", 0.6101, 0.962, 0.673], ["Ge", 0.936, 0.8477, 0.6491], ["O", 0.0532, 0.5377, 0.6259], ["O", 0.438, 0.5788, 0.8233], ["O", 0.7, 0.6593, 0.8624], ["O", 0.1337, 0.9077, 0.8184], ["O", 0.323, 0.1327, 0.9635], ["O", 0.0047, 0.9893, 0.6269], ["Ge", 0.1485, 0.0012, 0.6929], ["O", 0.2665, 0.0516, 0.6634], ["O", 0.9235, 0.6039, 0.8297], ["O", 0.3783, 0.5387, 0.9174], ["O", 0.7489, 0.2675, 0.8702], ["O", 0.5129, 0.413, 0.7896], ["O", 0.3357, 0.7887, 0.8236], ["Ge", 0.9646, 0.5165, 0.8052], ["Ge", 0.0321, 0.1859, 0.7047], ["Ge", 0.5122, 0.6602, 0.943], ["O", 0.4698, 0.9768, 0.959], ["Ge", 0.1842, 0.6985, 0.6449], ["O", 0.1738, 0.809, 0.9622], ["Ge", 0.1518, 0.6509, 0.8814], ["Ge", 0.1581, 0.9325, 0.8548], ["O", 0.4816, 0.9275, 0.7292], ["Ge", 0.3669, 0.4151, 0.8075], ["Ge", 0.5019, 0.5493, 0.662]]}, "definitions": "The barrier for holes is the channel's valence edge less the insulator's, and that for electrons is the insulator's conduction edge less the channel's. By our own rule, the glass's valence edge passes over one filled level for every 20 anions, which in oxides usually puts it 0.2 to 0.7 eV under the highest, and with nitrogen can put it further. Its conduction edge passes over up to as many empty levels that are spread over fewer than ten atoms.", "run_times": ["r²SCAN and HSE06 on the channel's crystal in our DFT code (4 atoms): 11 s on 16 vCPUs (Intel Xeon).", "melt, quench and vibrations of the glass with PET-MAD, 6 runs (112 atoms): 1,906 to 2,384 s each on 4 vCPUs (AMD EPYC).", "r²SCAN relaxation of the glass in our DFT code, 6 runs (112 atoms): 360 to 1,316 s each on 16 vCPUs (Intel Xeon).", "levels of the glass in our DFT code, once with HSE06 and twice with dielectric-dependent PBE0, 6 runs (112 atoms): 482 to 1,051 s each on 16 vCPUs (AMD EPYC, Intel Xeon).", "melt and quench of the insulator on the channel with PET-MAD, 10 runs (295 atoms): 1,240 to 2,036 s each on 16 vCPUs (AMD EPYC).", "r²SCAN relaxation of the stack in our DFT code, 10 runs (385 atoms): 496 to 1,455 s each on 16 vCPUs (Intel Xeon)."]}